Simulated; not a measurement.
{"formula": "NaBeVSe3", "space_group": "Cmcm", "property": "relaxed structure and formation energy", "method": {"name": "r²SCAN", "program": "dft", "known_error": "On magnetic metals in our tests, it missed measured formation enthalpies by 0.08 eV per atom and volumes by 2% on average. Its competing phases and elements may have used any of our builds. Put on one zero, their energies agreed within 0.13 meV per atom in nine of ten, but about one magnetic run in fifty ended in another state."}, "notes": ["A learned potential took the relaxation's first steps, and DFT finished it. No distortion of lower symmetry was looked for, except any that an order of spins or orbitals brings, so the crystal may be unstable against one.", "The hull is built from a list of measured and predicted phases of these elements, in the same method. Most of those were relaxed by a learned potential and then loosely by DFT, which in a few left the potential's cell as it was.", "In our tests the cohesive energies of 22 transition metals missed by 0.4 eV per atom on average, and a compound carries its elements' errors in proportion.", "A label such as Se1 counts that element's sites, in the structure's order.", "The formation energy is relative to bcc Na, hcp Be, bcc V and trigonal Se.", "Our list of phases has no other structure of this formula, so none was compared.", "r²SCAN can give a metal moments that are too large, or that the real one lacks, and can choose the wrong order."], "caution": "Some of these results are doubtful; see the notes after them.", "structure": {"cell": {"a": 3.655, "b": 13.298, "c": 10.04}, "sites": [["Na", "4c", 0, 0.2523, 0.25], ["Be", "4c", 0, 0.5339, 0.25], ["V", "4a", 0, 0, 0], ["Se", "4c", 0, 0.9322, 0.25], ["Se", "8f", 0, 0.3737, 0.5649]], "relaxed_in": "r²SCAN", "before_relaxation": {"source": "a calculated one from the Open Quantum Materials Database", "space_group": "Cmcm", "cell": {"a": 3.647, "b": 13.55, "c": 9.816}, "sites": [["Na", "4c", 0, 0.2488, 0.25], ["Be", "4c", 0, 0.5297, 0.25], ["V", "4a", 0, 0, 0], ["Se", "4c", 0, 0.9287, 0.25], ["Se", "8f", 0, 0.3757, 0.564]]}}, "values": {"formation_energy_eV_per_atom": -1.028, "energy_above_hull_meV_per_atom": 53, "cohesive_energy_eV_per_atom": 3.88, "band_gap_eV": 0.0, "states_at_fermi_level_per_eV_per_atom": 0.05, "unenhanced_sommerfeld_coefficient_mJ_per_K2_per_mol_of_atoms": 0.12, "density_g_per_cm3": 4.35, "volume_Å3_per_atom": 20.33, "magnetic_order": "ferromagnetic", "kind_of_order_is_decided_in_this_method": false, "net_moment_μB_per_formula_unit": 2.0, "dimensions_of_bonding": 3, "is_polar": false, "nearest_neighbours_Å": {"Be–Se": 2.23, "V–Se": 2.57, "Na–Se": 3.01}, "neighbours": {"Na": "8 Se (2 at 3.01, 4 at 3.10 and 2 at 3.55 Å) and 2 Be at 3.43 Å [1 more Se at 4.26 Å]", "Be": "4 Se (2 at 2.23 and 2 at 2.27 Å) [BeSe₄ tetrahedron, angles 107 to 113°]", "V": "6 Se (4 at 2.57 and 2 at 2.67 Å) [VSe₆ octahedron]", "Se1": "2 Be at 2.27 Å (107° apart), 2 V at 2.67 Å and 2 Na at 3.01 Å", "Se2": "1 Be at 2.23 Å, 2 V at 2.57 Å and 3 Na (2 at 3.10 and 1 at 3.55 Å)"}, "shortest_distances_of_other_pairs_Å": {"Be–V": 3.14, "Na–Na": 3.66, "Be–Be": 3.66, "V–V": 3.66}, "lowest_mixture_of_other_formulas": [{"formula": "NaVSe2", "space_group": "C2/m", "share_of_atoms": 0.667, "formation_energy_eV_per_atom": -1.151, "structure_is_by_analogy": true}, {"formula": "BeSe", "space_group": "F-43m", "share_of_atoms": 0.333, "formation_energy_eV_per_atom": -0.939, "structure_is_from": "the Materials Project"}], "energy_above_that_mixture_meV_per_atom": 53}, "notes_on_the_results": {"notes": ["The states at the Fermi level are averaged over about 0.1 eV. Its bands overlap so little that this average may be what gives it most of them, so they and the Sommerfeld coefficient are only rough.", "Through its 8 Se, Na shares faces with 2 Na, edges with 4 Na, 3 Be and 6 V, and corners with 4 Be and 4 V. Through its 4 Se, Be shares edges with 3 Na and 4 V, and corners with 4 Na and 2 Be (Be–Se–Be 107°). Through its 6 Se, V shares edges with 6 Na, 4 Be and 2 V, and corners with 4 Na and 2 V (V–Se–V 140°).", "The magnetic order is undecided, since the lowest states are too close to rank with confidence.", "Any gap is under 0.05 eV, as the valence and conduction bands touch or nearly do. They are at most 0.02 eV apart.", "Its bands, in r²SCAN, touch or overlap only slightly, and that functional can close a real gap."]}, "run_times": {"relaxation_and_ground_state": ["The learned potential PET-OMat, first guess at the structure, which DFT may not use (12 atoms): 8 s on 4 vCPUs (AMD EPYC).", "r²SCAN single point, 2 runs (12 atoms): 25 s (180 k-points, light settings) and 33 s (40 k-points, spin-polarised) on 4 vCPUs (Intel Xeon).", "r²SCAN single point, 14 runs (spin-polarised): from 16 s (12 atoms, 192 k-points, light settings) to 1.8 min (24 atoms, 216 k-points) on 16 vCPUs (Intel Xeon), summing to 10 min.", "r²SCAN relaxation (12 atoms, 160 k-points, spin-polarised, 8 steps): 43 s on 16 vCPUs (Intel Xeon).", "r²SCAN single point with band energies, 3 runs (12 atoms, 432 k-points, spin-polarised): from 24 s (bands at 11 k-points) to 46 s (bands at 182 k-points) on 16 vCPUs (Intel Xeon), summing to 97 s.", "Together these used 3.4 vCPU-hours."]}}